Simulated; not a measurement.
{"formula": "VCrPt6", "space_group": "P-6m2", "property": "magnetocrystalline anisotropy and orbital moments", "method": {"name": "r²SCAN with spin–orbit coupling, by second variation with a local stand-in for r²SCAN's exchange–correlation kernel in the spins' response", "program": "dft", "known_error": "On 20 ferromagnetic metals in our tests, given their measured structures and orders, it had the measured easy direction for 15 and the anisotropy constant within a factor of two for 10, but another order can reverse its sign."}, "notes": ["Orbital moments are means over a site's atoms, within atomic spheres, in second variation, and positive where parallel to the atom's spin.", "With so heavy an element, second variation can be a third off a self-consistent result.", "The finest k-mesh has 5,292 points, with 135 empty bands and a smearing of 0.1 eV.", "The anisotropy is for 0 K, and includes the dipolar energy. We haven't tested the orbital moments against measurements.", "An element's sites are numbered as they come in the structure.", "The remaining notes are on the crystal's structure and ground state.", "r²SCAN puts the magnetic metals Cr, Fe and Co too low in energy beside many of their compounds, so one that has been made can seem unstable, most of all where that element is among its competing phases.", "r²SCAN can give a metal moments that are too large, or that the real one lacks, and can choose the wrong order."], "caution": "The crystal's structure or ground state is in some doubt; see the notes after the results.", "structure": {"cell": {"a": 5.495, "c": 4.538}, "sites": [["V", "1a", 0, 0, 0], ["Cr", "1d", "1/3", "2/3", 0.5], ["Pt", "3j", 0.4989, 0.5011, 0], ["Pt", "3k", 0.8353, 0.1647, 0.5]], "relaxed_in": "r²SCAN", "starting_structure": "a calculated one from the Open Quantum Materials Database"}, "values": {"anisotropy_constant_MJ_per_m3": 1.92, "anisotropy_energy_meV_per_magnetic_atom": 0.71, "easy_axis": "c", "direction_is_clear_of_the_k_point_error": true, "spin_magnetisation_T": 0.11, "orbital_moments_μB": {"spins along c": {"V": 0.068, "Cr": 0.108, "Pt1": 0.028, "Pt2": 0.024}, "spins along a": {"V": 0.091, "Cr": 0.126, "Pt1": 0.032, "Pt2": 0.032}}}, "ground_state": {"method": "r²SCAN", "program": "dft", "energy_above_hull_meV_per_atom": 67, "magnetic_order": "ferrimagnetic", "kind_of_order_is_decided_in_this_method": false}, "notes_on_the_results": {"notes": ["In the calculated order, spins are opposed in half of the Cr–V pairs at 3.90 Å and in all of the Cr–Cr pairs at 4.54 Å. The real crystal's pattern can be another.", "Spin–orbit coupling is added to the collinear state by second variation. In r²SCAN the spin moments within atomic spheres are V 1.37; Cr ±3.18; Pt1 −0.07; Pt2 −0.04 and −0.10 μB. The magnetic atoms are taken to be those of V and Cr.", "The easy axis is c. Spins at right angles to it, along a, cost 0.71 meV per magnetic atom more, so K = 1.92 MJ/m³, to within about 0.50 from the k-points and their smearing.", "In meV per magnetic atom, the energy along a less that along c is made of +0.73 from spin–orbit coupling in second variation and −0.02 from the dipolar fields of every atom's moment (without a sample's shape). Half the change in each element's spin–orbit energy is V +0.02, Cr +0.03, Pt +0.83. That splits what two elements cause together equally between them, and would add up to the first part if second order were exact.", "The anisotropy field 2|K|/M would be 45.6 T and the hardness 14.68, but no field, magnetic hardness or energy product is given as a value where μ₀M is under 0.2 T.", "The remaining notes are on the crystal's structure and ground state.", "The crystal lies 67 meV per atom above another structure of this formula, one from Alexandria in space group P4/mmm.", "The magnetic order is undecided, since the lowest states are too close to rank with confidence.", "In its magnetic order, a distortion shifts atoms by up to 0.01 Å, which is averaged out in the structure that is given."]}, "run_times": {"this_property": ["r²SCAN single point with force-theorem magnetic anisotropy, 3 runs (16 atoms, 196 k-points, spin-polarised): from 2.1 min to 7.8 min (5,292-point k-mesh for the non-self-consistent bands) on 16 vCPUs, summing to 14 min.", "pymatgen, Ewald sums of magnetic dipoles: 1 s on 4 vCPUs (Intel Xeon).", "Together these used 3.6 vCPU-hours."]}}